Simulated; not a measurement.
{"material": "amorphous As₁₅Se₅₁Te₃₄", "nominal_atomic_percent": {"As": 15.0, "Se": 51.0, "Te": 34.0}, "how_its_cells_were_made": "A learned potential (a NEP) cooled 6 melts of about 100 atoms (starting temperature 1200 K) at 0.7 K/ps, under 0.3 GPa, and another, PET-MAD, annealed them. VASP, in r²SCAN+rVV10 without spin, then relaxed each glass's atoms and volume at 0 K. The melts were cooled under a load, which was chosen to bring six trial glasses near their measured densities. So fast a quench leaves more disorder than a real glass has, and the composition may really crystallise or unmix.", "cells": 6, "density": {"method": "The volume that VASP's r²SCAN+rVV10 gave after the learned potential's quench.", "known_error": "It was about 4% under the measured density in 32 chalcogenide glasses and films.", "g_per_cm3": 4.89}, "thermal_conductivity": {"method": "Calculated by the harmonic theory of Allen and Feldman, in r²SCAN+rVV10 without spin, by our plane-wave PAW DFT code. That relaxed each cell's atoms again at its volume, to 0.003 eV/Å, and found its force constants by perturbation theory, at 300 eV and Γ. They were interpolated to 4×4×4 wavevectors, with the long-ranged forces of the Born charges. Those forces are left out in cells 1, 4 and 5, where the filled and empty levels at that k-point, which may be a defect's, lie within 0.5 eV, and the levels there are smeared by 0.05 eV. A mode's diffusivity sums its couplings to the others by the heat flux, and we gave that sum's delta function a Gaussian's standard deviation of 0.3 to 0.33 meV, which is four spacings of the lower half of the modes. The modes have Bose–Einstein statistics, and the structure is frozen at every temperature. Anharmonicity, the long free paths of sound waves, any electrons' heat and a film's interfaces are left out.", "known_error": "It usually reads low, and it failed its check on changes. For about 35 chalcogenide glasses and films at room temperature, it gave a median of about 0.75 of the measured value, and 0.6 to 1.15 for eight in ten. Most bulk selenides read about 0.7, as did Ge₂Sb₂Te₅, the best-measured film, while one laboratory's films and two Te-rich glasses mostly read high. It followed the changes among bulk Ge–Ga–Se glasses, but among like tellurides it did worse than assuming none. Other temperatures are unchecked, and many such glasses soften or crystallise below 600 K.", "numerical_tests": "In tests on about ten chalcogenide cells, another k-point moved the value at 300 K by up to 4%, and the recommended 500 eV by about 1% at most. Leaving out the Born charges' forces lowered it by 2 to 6%. VASP's force constants, with our own sum, gave 7% more in one cell. Twice the atoms moved GeSe₂'s by −1 ± 3%.", "cautions": ["Some of these results are doubtful; see the notes after them."], "at_300_k_w_per_m_k": 0.139, "its_standard_error_over_the_cells": 0.003, "by_cell_at_300_k_w_per_m_k": {"1": 0.142, "2": 0.128, "3": 0.145, "4": 0.15, "5": 0.135, "6": 0.134}, "thermal_diffusivity_at_300_k_mm2_per_s": 0.112, "by_temperature_w_per_m_k": {"100 K": 0.13, "150 K": 0.135, "200 K": 0.137, "250 K": 0.138, "300 K": 0.139, "400 K": 0.14, "500 K": 0.14, "600 K": 0.14}, "notes_on_the_results": {"cautions": ["In cells 1 and 4, some interpolated modes away from Γ are imaginary, and are left out."]}}, "minimum_thermal_conductivity": {"method": "Cahill and Pohl's formula, for comparison, with the speeds of sound from Voigt's averages of VASP's r²SCAN+rVV10 elastic constants. For those a learned potential proposed how the ions follow a strain.", "known_error": "It reads high. For about 35 chalcogenides, the value at 300 K was a median 1.3 times the measured one, and 1.1 to 2.1 for eight in ten. Such cells' Young's moduli average about 14% under the measured ones, so the speeds are probably a little low.", "longitudinal_and_transverse_speeds_km_per_s": [2.08, 1.12], "at_300_k_w_per_m_k": 0.23, "at_high_temperature_w_per_m_k": 0.24}, "thermodynamics": {"method": "Our harmonic sums over the same r²SCAN+rVV10 modes of our DFT code, at constant volume.", "known_error": "They weren't checked against measurements. They leave out anharmonicity, expansion, the glass transition and the configurational entropy.", "heat_capacity_j_per_g_k": {"100 K": 0.202, "150 K": 0.23, "200 K": 0.243, "250 K": 0.25, "300 K": 0.253, "400 K": 0.257, "500 K": 0.259, "600 K": 0.26}, "vibrational_entropy_at_300_k_j_per_k_and_mole_of_atoms": 46.2, "zero_point_energy_mev_per_atom": 21.8}, "vibrations": {"method": "Our sums over the same harmonic r²SCAN+rVV10 modes and Allen–Feldman diffusivities of our DFT code, with the cells pooled. A participation ratio is 1 where all atoms share a mode's energy equally.", "known_error": "They weren't checked against measurements. In four cells of various glasses, VASP's wavenumbers agreed within about 5 cm⁻¹ (root mean square). So small a cell describes the lowest band poorly, and overstates a localised mode's participation ratio.", "columns": ["per cent of the modes", "their mean diffusivity in mm²/s", "per cent of the conductivity at 300 K", "their mean participation ratio at Γ", "per cent of the infrared intensity at Γ, by the Born charges of cells 2, 3 and 6"], "by_wavenumber_per_cm": {"0 to 20": [3.9, 0.411, 14.9, 0.43, 0.8], "20 to 40": [11.5, 0.258, 27.4, 0.5, 3.1], "40 to 60": [13.7, 0.18, 22.7, 0.47, 5.5], "60 to 80": [13.0, 0.135, 16.1, 0.44, 8.1], "80 to 100": [10.8, 0.097, 9.6, 0.38, 7.3], "100 to 120": [7.8, 0.056, 4.0, 0.25, 6.9], "120 to 140": [4.8, 0.027, 1.2, 0.14, 7.1], "140 to 160": [3.1, 0.016, 0.4, 0.08, 7.0], "160 to 180": [4.1, 0.017, 0.6, 0.08, 7.4], "180 to 200": [5.6, 0.016, 0.8, 0.09, 12.9], "200 to 220": [7.1, 0.019, 1.1, 0.12, 12.4], "220 to 240": [6.3, 0.013, 0.7, 0.1, 11.4], "240 to 260": [5.2, 0.01, 0.4, 0.07, 7.4], "260 to 280": [2.9, 0.005, 0.1, 0.05, 2.4], "280 to 300": [0.1, 0.0, 0.0, 0.04, 0.1]}}, "dielectric_response": {"method": "Perturbation theory in r²SCAN+rVV10 by our DFT code, on one shifted k-point, with the ions' part from the harmonic modes at Γ. One soft mode can dominate that part in a cell, so these are medians over cells 2, 3 and 6.", "known_error": "These weren't checked against measurements, and defect levels in a quenched cell's gap can inflate them. In 99 chalcogenide cells the electronic constant was a median 6% above that of a method in VASP, and the static one 9%. In cells 2, 3 and 6, the program warned that the k-points may be too few for this response.", "electronic_dielectric_constant": 11.1, "static_dielectric_constant": 19.6, "mean_born_charges_e": {"As": 1.71, "Se": -0.93, "Te": 0.65}}, "run_times": ["r²SCAN+rVV10 relaxation, perturbation theory and Allen–Feldman sums in our DFT code, 3 runs (96 to 104 atoms): 857 to 3,076 s each on 16 vCPUs (AMD EPYC).", "r²SCAN+rVV10 relaxation, perturbation theory with a field and Allen–Feldman sums in our DFT code, 3 runs (96 to 104 atoms): 1,255 to 4,070 s each on 16 vCPUs (AMD EPYC)."]}